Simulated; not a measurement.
{"formula": "CaAg6In6", "space_group": "Immm", "property": "optical response and colour of a metal", "method": {"name": "r²SCAN", "program": "dft", "known_error": "In our tests on 21 metals, its reflectance near 633 nm missed the measured one by 4 percentage points in the median, but by 19 to 28 in copper, TiN and AuAl₂, and in an earlier test by 38 in VN."}, "notes": ["The spectrum is that of independent particles, without local fields or spin–orbit coupling. The free electrons' damping isn't calculated, but taken as 0.1 eV. The transitions between bands are smeared by 0.1 eV, and their lifetimes, which would smooth peaks and dips, are left out.", "A reflectance is a flat surface's at normal incidence, and the colour is that of its mirror reflection in daylight. They and ε are means over polarisations. The film is free-standing and has that mean ε, and the sunlight is AM1.5G. The sphere is far smaller than the wavelength, and a value for a range is a mean over photon energy.", "r²SCAN puts the filled d bands of Ag too high, so any transitions from them begin too low, in a true metal by some tenths of an eV.", "The lowest plasmon is taken as the first energy at which ε₁ rises through zero with an ε₂ under 2, or under 5 if that zero is sharp. The strongest peak of energy loss can lie far higher. Over 8 eV ε₁ often grazes zero, so the plasmon can be many eV wide, and another zero could have counted. Its energy hasn't been tested against measurement."], "values": {"unscreened_plasma_energy_of_free_electrons_eV": 5.02, "least_unscreened_plasma_energy_over_polarisations_eV": 4.56, "polarisation_of_plasmon_and_onset": "along a", "lowest_plasmon_eV": 9.56, "interband_onset_eV": null, "reflectance_percent": {"450 nm": 71, "550 nm": 73, "633 nm": 75, "650 nm": 75}, "permittivity_at_633_nm": {"ε1": -19, "ε2": 23}, "interband_ε2": {"0.5 eV": 97, "0.75 eV": 69, "1 eV": 59, "1.25 eV": 45, "1.5 eV": 36, "2 eV": 21, "3 eV": 9.5, "5 eV": 3.2}, "plasmonic_quality_−ε1/ε2_at_633_nm": 0.86, "colour_CIELAB": {"L*": 88, "a*": 0, "b*": 2, "C*": 2}, "sunlight_absorbed_by_an_opaque_piece_percent": 26, "daylight_through_a_10_nm_film_percent": 19, "width_of_hyperbolic_range_eV": 0.0, "absorption_of_a_small_sphere_in_water_um2_per_um3": {"400 to 700 nm": 13, "700 to 1350 nm": 2.9}, "mean_interband_ε2_from_800_to_2500_nm": 59}, "structure": {"cell": {"a": 5.763, "b": 9.659, "c": 9.847}, "sites": [["Ca", "2a", 0, 0, 0], ["Ag", "4h", 0, 0.2666, 0.5], ["Ag", "8k", 0.25, 0.25, 0.25], ["In", "4g", 0, 0.3467, 0], ["In", "4i", 0, 0, 0.345], ["In", "4j", 0.5, 0, 0.1871]], "relaxed_in": "r²SCAN", "starting_structure": "a calculated one from the Alexandria database"}, "ground_state": {"method": "r²SCAN", "program": "dft", "energy_above_hull_meV_per_atom": 0, "magnetic_order": "none"}, "notes_on_the_results": {"notes": ["The free electrons' plasma energy is 5.02 eV (5.4 along a, 5.0 along b and 4.6 along c). The plasmon is given for light polarised along a, where the crystal conducts best. With the transitions between bands, the lowest plasmon lies at 9.56 eV, where that polarisation's ε₁ rises through zero and ε₂, with the free electrons' part, is 1.2.", "For light polarised along a, the ε₂ of the transitions between bands is already over 1 at 0.3 eV, the lowest energy that is looked at, so no onset is given. A clear window, in which it stays under 1 just above the plasmon, is looked for only where the plasmon lies under 5 eV.", "At 633 nm, depending on the polarisation, it reflects 77% along a, 72% along b and 75% along c, a contrast of 5 points.", "The absorption of a small sphere of it in water has no strong, clear peak between 0.5 and 5 eV, but rises to 165 μm² per μm³ by 5 eV. The sphere's plasmon needs ε₁ near −3.5 and a small ε₂."]}, "run_times": {"this_property": ["r²SCAN single point with independent-particle optics (13 atoms, 256 k-points, 128-point k-mesh for the optics, 187 bands, k·p interpolation between the k-points): 3.2 min on 4 vCPUs (AMD EPYC)."]}}